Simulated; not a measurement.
{"formula": "CaB12", "space_group": "Fm-3m", "property": "plasma frequency and Fermi velocity", "method": {"name": "r²SCAN", "program": "The DFT code and BoltzTraP2 26.3.1", "known_error": "In our tests on 28 metals, its plasma frequencies missed the measured ones by 13% in the median and were mostly too high, most of all in the magnets Fe and FeSn, at 1.7 and 2.6 times the measured."}, "caution": "Some of these results are doubtful; see the notes after them.", "structure": {"cell": {"a": 7.507}, "sites": [["Ca", "4a", 0, 0, 0], ["B", "48i", 0.5, 0.1681, 0.1681]], "relaxed_in": "r²SCAN", "starting_structure": "a calculated one from the Open Quantum Materials Database"}, "values": {"plasma_frequency_eV": null, "rms_fermi_velocity_1e5_m_per_s": null, "resistivity_times_mean_free_path_1e-16_ohm_m2": null}, "ground_state": {"method": "r²SCAN", "program": "dft", "energy_above_hull_meV_per_atom": 112, "magnetic_order": "none"}, "notes_on_the_results": {"notes": ["BoltzTraP2 interpolated the bands from 1059 irreducible k-points. The sums over the Fermi surface are at 300 K, without spin–orbit coupling. The plasma frequency is Drude's, unscreened. All electrons are taken to have one mean free path λ, which isn't calculated. Correlations that make electrons heavier are left out. The figures below failed a check, so they are only a guide, and aren't given as values.", "The plasma frequency is 0.51 eV in all directions. The root-mean-square velocity is 2.69 × 10⁵ m/s. On their own k-mesh, these sums have 0.011 states per eV and atom at the Fermi level.", "The resistivity times λ is 542 × 10⁻¹⁶ Ω m² in all directions.", "With under 0.02 states per eV and atom at the Fermi level the sums are unsure, since the k-meshes may miss or misjudge such small pockets of carriers.", "The remaining notes are on the crystal's structure and ground state.", "The ground state's bands, in r²SCAN, touch or overlap only slightly, and that functional can close a real gap."]}, "run_times": {"this_property": ["r²SCAN single point with band energies, 2 runs (13 atoms, 6×6×6 k-mesh): 5 s (bands at 35 k-points) and 10 s (bands at 73 k-points) on 4 vCPUs.", "r²SCAN single point with band energies, 7 runs (13 atoms, 6×6×6 k-mesh): from 5 s (bands at 455 k-points) to 9 s (bands at 1,059 k-points) on 16 vCPUs (AMD EPYC), summing to 44 s.", "BoltzTraP2, band interpolation and Boltzmann transport, 5 runs (13 atoms, 4 bands): from 5 s (35 irreducible k-points) to 19 s (1,059 irreducible k-points) on 4 vCPUs (AMD EPYC), summing to 41 s.", "Together these used 15 vCPU-minutes."]}}